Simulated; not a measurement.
{"formula": "Li3SrNbN3", "space_group": "R-3", "property": "relaxed structure and formation energy", "method": {"name": "r²SCAN", "program": "dft", "known_error": "On compounds other than oxides and halides in our tests, it missed measured formation enthalpies by 0.06 eV per atom and volumes by 1.6% on average. Its competing phases and elements may have used any of our builds. Put on one zero, their energies agreed within 0.13 meV per atom in nine of ten, but about one magnetic run in fifty ended in another state."}, "notes": ["A learned potential took the relaxation's first steps, and DFT finished it. No distortion of lower symmetry was looked for, except any that an order of spins or orbitals brings, so the crystal may be unstable against one.", "The hull is built from a list of measured and predicted phases of these elements, in the same method. Most of those were relaxed by a learned potential and then loosely by DFT, which in a few left the potential's cell as it was.", "In our tests the cohesive energies of 22 transition metals missed by 0.4 eV per atom on average, and a compound carries its elements' errors in proportion.", "The formation energy is relative to bcc Li, fcc Sr (ferromagnetic in r²SCAN, unlike the real metal; the moments lower that metal by about 8 meV per Sr atom), bcc Nb and N₂ molecules.", "Our list of phases has no other structure of this formula, so none was compared.", "The gap in r²SCAN is typically 20 to 30% too narrow, by our tests."], "values": {"formation_energy_eV_per_atom": -0.941, "energy_above_hull_meV_per_atom": 58, "cohesive_energy_eV_per_atom": 4.36, "band_gap_eV": 2.59, "gap_is_direct": false, "least_direct_gap_eV": 2.61, "density_g_per_cm3": 3.78, "volume_Å3_per_atom": 13.37, "magnetic_order": "none", "dimensions_of_bonding": 3, "is_polar": false, "nearest_neighbours_Å": {"Nb–N": 1.92, "Li–N": 2.01, "Sr–N": 2.7}, "neighbours": {"Li": "4 N (3 at 2.01 to 2.19 and 1 at 2.49 Å) and 2 Li at 2.45 Å [LiN₄, with angles of 87 to 122°]", "Sr": "6 N (3 at 2.70 and 3 at 2.94 Å) [SrN₆ octahedron, angles 77 to 102°]", "Nb": "3 N at 1.92 Å, 3 Li at 2.72 Å and 1 Nb at 2.84 Å", "N": "1 Nb at 1.92 Å, 4 Li (3 at 2.01 to 2.19 and 1 at 2.49 Å) and 2 Sr at 2.70 and 2.94 Å"}, "shortest_distances_of_other_pairs_Å": {"Li–Sr": 3.2, "Sr–Sr": 3.56, "Sr–Nb": 3.74}, "lowest_mixture_of_other_formulas": [{"formula": "Li7NbN4", "space_group": "Pa-3", "share_of_atoms": 0.643, "formation_energy_eV_per_atom": -0.898}, {"formula": "Sr2NbN3", "space_group": "C2/c", "share_of_atoms": 0.3, "formation_energy_eV_per_atom": -1.292, "structure_is_from": "the Materials Project"}, {"formula": "Nb2N", "space_group": "P-31m", "share_of_atoms": 0.032, "formation_energy_eV_per_atom": -1.052, "structure_is_from": "the Materials Project"}, {"formula": "Sr", "share_of_atoms": 0.025}], "energy_above_that_mixture_meV_per_atom": 58}, "structure": {"cell": {"a": 6.121, "c": 19.778}, "sites": [["Li", "18f", 0.0381, 0.4142, 0.3666], ["Sr", "6c", 0, 0, 0.1568], ["Nb", "6c", 0, 0, 0.4282], ["N", "18f", 0.0019, 0.6955, 0.407]], "relaxed_in": "r²SCAN", "before_relaxation": {"source": "a calculated one from the Open Quantum Materials Database", "space_group": "R-3", "cell": {"a": 6.118, "c": 19.686}, "sites": [["Li", "18f", 0.0356, 0.4109, 0.3668], ["Sr", "6c", 0, 0, 0.1579], ["Nb", "6c", 0, 0, 0.4284], ["N", "18f", 0.0004, 0.6917, 0.4073]]}}, "notes_on_the_results": {"notes": ["Through its 4 N, Li shares edges with 3 Li, 2 Sr and 1 Nb, and corners with 6 Li (Li–N–Li 88 to 128°), 4 Sr and 2 Nb. Through its 6 N, Sr shares edges with 6 Li and 3 Sr, and corners with 12 Li and 6 Nb. Through its 3 N, Nb shares edges with 3 Li, and corners with 6 Li and 6 Sr.", "No moments survive from a start with parallel spins.", "The band gap is indirect, from the zone-boundary point k = (0.5, 0, 0.5) to Γ. The least direct gap lies at the zone-boundary point k = (0.5, 0, 0.5). Here k is in the reciprocal axes of the conventional cell."]}, "run_times": {"relaxation_and_ground_state": ["The learned potential PET-MAD, first guess at the structure, which DFT may not use (16 atoms): 12 s on 4 vCPUs (Intel Xeon).", "r²SCAN single point, 2 runs (16 atoms): 14 s (50 k-points, spin-polarised) and 15 s (196 k-points) on 4 vCPUs (Intel Xeon).", "r²SCAN relaxation (16 atoms, 50 k-points, 7 steps): 17 s on 4 vCPUs (Intel Xeon).", "r²SCAN single point with band energies (16 atoms, 50 k-points, bands at 64 k-points): 7 s on 16 vCPUs (Intel Xeon).", "r²SCAN single point with band energies (16 atoms, 50 k-points, bands at 55 k-points): 17 s on 4 vCPUs (Intel Xeon).", "Together these used 6.9 vCPU-minutes."]}}